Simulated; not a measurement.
{"film": "RhAl", "face": "RhAl(110)", "precursor": "Rh(Me-amd)(CO)2", "co_reactants": ["AlH(CH3)2"], "abbreviations": {"HMe-amd": "N,N'-dimethylacetamidine, C4H10N2", "Me-amd": "N,N'-dimethylacetamidinate, C4H9N2"}, "about": "A calculated cycle of thermal atomic layer deposition (ALD), in growth on one face of the film itself, so it says nothing of nucleation on another material. Its values are calculated, and use a measurement only where they say so. The precursor and the process may never have been tried, and volatility wasn't calculated. * marks an adsorbed species, (g) a gas and (s) a solid. Formulas show which atoms are joined, and no multiple bonds.", "caveat": "In rev-vdW-DF2's tests of this slab with Cl, CO and an adatom, a finer k-mesh than the energies' moved an energy of adsorption by up to 0.04 eV (2.3%), a wider cell (where the site was the same) by 0.009 eV (0.5%), and more held layers by 0.06 eV (3.7%), where the percentages are of those energies' mean size.", "series": ["Thermal ALD on RhAl(110) with AlH(CH3)2, in which the metal's precursor changes", "Thermal ALD on RhAl(110) from Rh(Me-amd)(CO)2, in which the co-reactant changes", "Thermal ALD from Rh(Me-amd)(CO)2 and AlH(CH3)2, in which the film or its face changes"], "conditions": "Rh(Me-amd)(CO)2 at 10 Pa for 2 s, then AlH(CH3)2 at 100 Pa for 10 s, each followed by 5 s in vacuum. Single AlH(CH3)2 units are in equilibrium with larger molecules, which are taken to land as such units with no barrier.", "method": {"slab": "The slab was cut from the crystal at rev-vdW-DF2's lattice (a = 2.990 Å), and is 6.4 Å thick, with its lowest 50% of atoms held and Al and Rh outermost. In rev-vdW-DF2 it had the lowest surface energy of 8 endings of 5 low-index faces that aren't polar, each in its smallest cell, at chemical potentials midway between those of the film's equilibria with its two neighbouring solids.", "dft": "Plane-wave PAW DFT in our DFT code. Each adsorbed fragment and each step was calculated alone on a slab about 11 to 14 Å wide. Learned potentials proposed poses and paths, and rev-vdW-DF2 gave the structures and the adsorbates' harmonic vibrations. r²SCAN+rVV10, optB88-vdW and RPBE are single points on those. optB88-vdW is close kin to rev-vdW-DF2, so their agreement shows little. RPBE has no dispersion, and can leave a molecule unbound on those structures, which acts as a false barrier to its landing, so its kinetics means little for bulky precursors.", "network": "The steps were listed by rule: the loss of each ligand, the scissions of small fragments, chosen transfers of H and of ligands, and the ways to volatile products. A step outside that list may be faster. A metal complex or silane that any of our cycles doses is taken only in the pose in which it lands, even where a step makes it on the face. Some have a form that is lower by 0.2 to about 2 eV, so such a step can be far too slow. A larger ligand breaks down only by the one or two routes that a rough search with the learned potential PET-MAD found easiest, and takes H in one order. That choice matters: for one Ru precursor, adding other cycles' carbon fragments cut the growth 7 to 600 times, and the precursor's own deposition thousands of times. The co-reactant by itself runs on all this cycle's steps, which depend on the precursor's ligands, so its own deposit, and whether growth counts as self-limited, can differ greatly between cycles on one face.", "rates": "Harmonic transition-state theory, on the adsorbates' own modes less a saddle's lowest, with those under 50 cm⁻¹ raised to that, and ideal gases with their full entropy. There's no tunnelling, and equivalent paths count once. Diffusion and a molecule's landing in its adsorbed state are assumed to have no barrier. An atom joins or leaves a solid, with no barrier, as a bare adatom. On a flat face a lone one usually lies well above the solid, so the last ligand may leave more easily at a real step or island. A metal atom can also do so with one of the face's O, as at a kink, and in a further run with one halogen. Either can give etching, which may or may not be real. Where DFT's layers of a compound film's own elements, or of Al or Zn, gather into islands, atoms also pass straight between those and the solids, which can speed etching as well as growth, though a step's values are a lone adatom's. Other atoms first have to leave theirs.", "simulation": "Our own mean-field rate equations, with 15 sites a nm² and nothing fitted to measurements, ran from the clean face for up to 100 cycles. Residues can go on building up for thousands, so even a growth that isn't marked as still changing may later fall, or stop. By-products never return, one with a metal, Si or B but no C or H leaves no faster than its vapour pressure in that functional allows (where it isn't also a reactant, and the calculated solids and 100 Pa of O2 can make it up; RPBE's is often many powers of ten above the others', and can give false etching), and the face keeps its structure. In a cycle, residues stay on top and block the face, and a solid that their chemical potentials favour is only noted. The precursor was also run by itself, on the steps that all its cycles on this face share, and once more with its metal's carbides, nitrides, oxides and phosphides free to grow and one atomic layer of the film within reach. Any carbon of its own can also become graphite, with no barrier, in a third such run, and in no other. In those three its own O, and its N except on a nitride, are crowded as its other fragments are. No other solid has a surface of its own, so the model can miss the growth of an oxide that ends a real window. The cycles ended sooner only where they repeated exactly, or were very slow to integrate. Any others are marked as still changing if their deposit varied by over 5% plus 0.005 atoms a nm² in the last 30, unless they swing. A swing's mean can depend on the time steps. The metal and each calculated compound of the film's two elements can grow, with no barrier to nucleation or to mixing, though a bare metal atom reaches a compound only through its pure solid, and one atomic layer of the earlier film can react in each cycle, or in the whole of a reactant's run by itself. Many windows rest on that depth. Bare foreign adatoms that are under 1e-20 a site name no solid, unless the face also holds islands of them, or bare carbon chains.", "crowding": "A fragment's binding weakens as in DFT's layers of it, or of one with the same two or more atoms other than H, and steeply beyond the densest, which a small cell can make too sharp for a large ligand. Any other, and NH3, is raised by the layer's spreading pressure times its van der Waals footprint, and if it's volatile by at most its binding. Any attraction in DFT's layers is left out, unless single atoms gather into islands. A gas with a calculated vapour pressure counts as volatile above 1e-4 Pa, a sharp switch that can itself start or stop the growth. Only this cycle's own layers lend their curves, so another cycle on this face may crowd the same fragment differently. A molecule that may lie on top of the layer takes almost no room, so one that evaporates slowly can pile up past a layer. A metal complex's saddle is raised as its reactants are, and any other by the mean of its two sides. There are no hydrogen bonds between unlike species, so NH3 and H2O are hindered too much. In 5678 of our rev-vdW-DF2 calculations of a fragment or a saddle in a layer of another, made after this rule was chosen, the mean rise was 0.52 eV, and 0.80 eV by this rule, whose mean error was 0.50 eV (77% of the rises' mean size). 40% of those layers were of O, CO, Cl or F, and 75% on pure metals. A full layer can jam, since a step's products need their whole size in it, which can give a false lack of growth. Growth can be very sensitive to those sizes: making one residue 7% smaller cut one cycle's a hundredfold, and giving fragments that differ only in H their own sizes, in place of one, moved some onsets by over 200 K, in several functionals alike. The model also assumes that H crowds only H, that bare metal atoms crowd only each other, that a co-reactant's own O, N, halogen, Si, B, Al or Zn species crowd only each other (but for O beside a halide or oxide precursor), and that all the rest crowd each other. In DFT's layers those groups do crowd each other. The assumption stands in for a real layer's defects and for reactions on top of it, so the groups' amounts can add up to more than a real face holds. One further run has a single group. Where a layer was calculated in two cells, and its lone fragment binds more strongly in the wider one than in the narrower, that gain counts as part of the crowding here, also for the fragments that take its curve, and so isn't in the printed steps."}, "checks_against_measurements": ["This model missed our pass mark against published processes (70% of each outcome right, and temperatures within 50 K, better than guessing their median and 75% in order). So did an earlier version, whose cases guided its changes. It ran at its own doses, on flat faces, and is fitted to no case, but wasn't built blind to any. Growth counted, self-limited or not, at any temperature that the paper tried, unless one foreign solid stayed favoured. The figures are rev-vdW-DF2's. Its new cases are too few for a pass. Of 6 processes that grew the metal, it grew it in 3, but all of those are just old cases with one more dose. In 6 that grew an oxide or a nitride, it grew no metal, but nothing else either. For 7 precursors, its temperatures of decomposition were a mean 219 K from the published ones (42% of the absolute temperature; +162 K with its sign), or 120 K (23%; +40 K) if their carbon can become graphite, against 85 K for guessing their median. Many of the published ones are only upper bounds, and one is disputed. On the old cases, which are no test of the changes, it grew the metal in 19 of the 24 that did (RPBE in 4, and rev-vdW-DF2 in 2 if every adsorbate crowds every other), and wrongly in 3 of the 11 that didn't. It was off by 78 K (16%; +58 K) in 18 lowest reported temperatures of growth, against 47 K for guessing, and by 267 K (50%; +255 K) in 8 of decomposition, or 126 K (24%; +37 K) with graphite, against 86 K. Temperatures outside 50 to 650 °C count as those ends, and without graphite 9 of the 15 precursors didn't decompose below 650 °C. Most of the processes that grew the metal burn the ligands of Ru, Rh or Ir, and none confirms the model's growth from a chloride, or of a silicide or an aluminide.", "Against the tabulated enthalpies of 26 whole reactions of 12 precursors (halides, carbonyls and RuO₄), for each molecule of precursor, the mean absolute error was 1.57 eV (47% of the mean size) in rev-vdW-DF2, 1.59 (47%) in r²SCAN+rVV10, 1.94 (57%) in optB88-vdW and 1.76 (52%) in RPBE. Every one was too far uphill in every method, so the methods' spread doesn't show this error. VASP repeated three of them in all but RPBE, and was a further 0.05 to 0.36 eV uphill (2% to 13% of the error). In rev-vdW-DF2, 93 differences between them of over 0.3 eV (5.1 on average) were 15% off, and 95% had the right sign. So rev-vdW-DF2 missed our pass mark (0.5 eV and 15%). For 3 that burn two precursors' ligands, the mean absolute error was 5.53 eV (8.9% of the mean size) in rev-vdW-DF2, 4.46 (7.1%) in r²SCAN+rVV10, 5.67 (9.1%) in optB88-vdW and 4.88 (7.8%) in RPBE. So rev-vdW-DF2 missed our pass mark (the same).", "Against 15 barriers of small molecules on Ru, Rh, Ir and NiAl, derived from measurements (three are those of functionals that match molecular beams, one of them RPBE), the mean absolute error was 0.41 eV (46% of the mean size) in rev-vdW-DF2, 0.50 (55%) in r²SCAN+rVV10, 0.35 (39%) in optB88-vdW and 0.16 (18%) in RPBE. On average rev-vdW-DF2 put the 7 from the gas 0.56 eV (77%) too low, the 5 splittings on the surface 0.29 eV (31%) too low and the 3 recombinations 0.28 eV (22%) too high. In rev-vdW-DF2, 29 differences between them of over 0.2 eV (0.87 on average) were 58% off, and 86% had the right sign. So rev-vdW-DF2 missed our pass mark (0.2 eV and 25%, with differences under 50% off and 85% right in sign). RPBE met it. Trends between faces are barely tested. No measured case had a halogen, a precursor or a large ligand, or was on Mo or a silicide.", "Against 9 binding energies of H, O and small molecules on Ru, Rh and Ir, derived from measurements, the mean absolute error was 0.33 eV (29% of the mean size) in rev-vdW-DF2, 0.49 (43%) in r²SCAN+rVV10, 0.33 (29%) in optB88-vdW and 0.29 (25%) in RPBE. In rev-vdW-DF2, all of them were too strong. RPBE's error is mostly that of NH₃ and two alkanes, which it binds too weakly or not at all. In rev-vdW-DF2, 7 differences between them of over 0.2 eV (0.61 on average) were 25% off, and 100% had the right sign. So rev-vdW-DF2 missed our pass mark (0.2 eV and 25%, with differences under 50% off and 85% right in sign). Trends between faces are barely tested. No measured case had a halogen, a precursor or a large ligand, or was on Mo or a compound."], "this_network": {"fragments": 81, "steps": {"with a saddle": 129, "with an estimated top": 4}, "layers": 20}, "how_steps_are_given": "Each functional's list is the reaction energy and the barrier (electronic, in eV), and log10 of the rate constant per second at 200, 300 and 400 °C. All are for the bare face, and count from reactants that lie apart, so crowding changes them. A rate is the constant times each reactant's coverage, and a landing's is for one site at its dose's pressure. The bonds and the prefactor are rev-vdW-DF2's, and the prefactor goes with the electronic barrier at 300 °C. The lists of fastest steps rank only scissions, chosen transfers and desorption, and not additions or most other reverse steps, which may be faster.", "cycle": {"simulation": "rev-vdW-DF2's at 75 °C", "outcome": "unlimited growth, off the film's composition, with solid C favoured", "its last cycle's balance for each Rh atom, to two figures, without traces but with side reactions, which an endless supply of gas can make huge": "Rh(Me-amd)(CO)2(g) → Rh(s) + 0.98 CH3NC(CH3)NCH2(g) + 2 CO(g) + 0.5 H2(g)", "doubt": "For its gases to leave at 75 °C, the model's crowding has to weaken their binding: CH3NC(CH3)NCH2's by at least 1.1 eV. On a real face they may stay, or react in another way.", "route": "One closed route along that cycle's net flows, for one unit of Rh. Others run beside it, so its net reaction needn't be the balance. On balance this route takes up no AlH(CH3)2.", "net": {"reaction": "Rh(Me-amd)(CO)2(g) → Rh(s) + CH3NC(CH3)NCH2(g) + 2 CO(g) + 1/2 H2(g)", "electronic energy, and free energy at 200, 300 and 400 °C with each gas at 1 bar, in eV": {"rev-vdW-DF2": [2.49, 0.56, 0.22, -0.12], "r²SCAN+rVV10": [2.68, 0.76, 0.41, 0.07], "optB88-vdW": [2.44, 0.52, 0.17, -0.17], "RPBE": [2.4, 0.48, 0.14, -0.2]}, "agreement": "The functionals agree on the sign at 300 °C, where they differ by up to 0.27 eV, or 115% of its mean size.", "by_other_methods": {"about": "Enthalpy at 298 K, partly from measurement. The gases and the solid's free atoms are in each method, in Gaussians, with rev-vdW-DF2's vibrations. The atoms condense by their elements' measured enthalpies of sublimation (CRC Handbook, 2000), and a compound forms from its elements in rev-vdW-DF2. It has no spin–orbit coupling, whose lowering of a heavy atom would put deposition further downhill. No rate or simulation uses it. Against the tabulated enthalpies of 12 reductions of gaseous halides and oxides by H₂, the mean absolute error was 0.46 eV (20% of the mean size) in ωB97M-V, 0.55 (23%) in ωB97M(2) and 0.35 (15%) in CCSD(T). So ωB97M-V missed our pass mark (0.5 eV and 15%). On the 26 reactions by which the slabs' methods were checked, the mean absolute error was 0.72 eV (21% of the mean size) in ωB97M-V, 0.85 (25%) in ωB97M(2) and 0.32 (9.4%) in CCSD(T). On the 3 that burn ligands, the mean absolute error was 1.68 eV (2.7% of the mean size) in ωB97M-V, 1.68 (2.7%) in ωB97M(2) and 0.32 (2.1%) in CCSD(T) (on the 1 that gave a value). No scored case had Rh or Ir.", "enthalpy_at_25_°C_eV": {"CCSD(T)": 1.55, "ωB97M-V": 1.14, "ωB97M(2)": 1.81}}}, "doses": [{"dose": "Rh(Me-amd)(CO)2", "sum": "Rh(Me-amd)(CO)2(g) → Rh(s) + CH3NC(CH3)NCH2(g) + 2 CO(g) + 1/2 H2(g)", "steps": [{"step": "Rh(Me-amd)(CO)2(g) → Rh(Me-amd)(CO)2*", "rev-vdW-DF2": [-3.02, 0.0, 3.7, 3.7, 3.6], "r²SCAN+rVV10": [-3.42, 0.0, 3.7, 3.7, 3.6], "optB88-vdW": [-3.05, 0.0, 3.7, 3.7, 3.6], "RPBE": [-1.01, 0.0, 3.7, 3.7, 3.6]}, {"step": "Rh(Me-amd)(CO)2* → Rh(CO)2* + Me-amd*", "rev-vdW-DF2": [-0.73, 0.07, 12.2, 12.4, 12.4], "r²SCAN+rVV10": [-0.75, 0.09, 12.0, 12.2, 12.3], "optB88-vdW": [-0.72, 0.04, 12.6, 12.7, 12.7], "RPBE": [-0.83, 0.02, 12.8, 12.8, 12.8], "bonds_at_the_saddle": "Rh–N 2.59 Å", "log10_prefactor": 13.0}, {"step": "Me-amd* → CH3NC(CH3)NCH2* + H*", "rev-vdW-DF2": [-0.12, 0.69, 6.5, 7.6, 8.3], "r²SCAN+rVV10": [-0.16, 0.66, 6.8, 7.8, 8.5], "optB88-vdW": [-0.02, 0.79, 5.4, 6.6, 7.5], "RPBE": [0.13, 0.91, 4.2, 5.6, 6.7], "bonds_at_the_saddle": "C–H 1.54 Å", "log10_prefactor": 13.6}, {"step": "CH3NC(CH3)NCH2* → CH3NC(CH3)NCH2(g)", "rev-vdW-DF2": [2.6, 2.6, -7.7, -3.0, 0.2], "r²SCAN+rVV10": [2.86, 2.86, -10.5, -5.3, -1.7], "optB88-vdW": [2.6, 2.6, -7.7, -3.0, 0.2], "RPBE": [1.14, 1.14, 7.9, 9.8, 11.2], "log10_prefactor": 19.8}, {"step": "Rh(CO)2* → Rh(CO)* + CO*", "rev-vdW-DF2": [0.37, 0.65, 6.3, 7.5, 8.4], "r²SCAN+rVV10": [0.34, 0.61, 6.8, 8.0, 8.8], "optB88-vdW": [0.32, 0.63, 6.5, 7.7, 8.5], "RPBE": [0.16, 0.62, 6.7, 7.8, 8.6], "bonds_at_the_saddle": "Rh–C 2.63 Å", "log10_prefactor": 13.3}, {"step": "Rh(CO)* → Rh* + CO*", "rev-vdW-DF2": [0.17, 0.42, 8.1, 8.8, 9.4], "r²SCAN+rVV10": [0.16, 0.38, 8.6, 9.2, 9.7], "optB88-vdW": [0.18, 0.46, 7.7, 8.5, 9.1], "RPBE": [0.15, 0.56, 6.6, 7.6, 8.4], "bonds_at_the_saddle": "Rh–C 2.50 Å", "log10_prefactor": 12.6}, {"step": "CO* → CO(g)", "times": "2", "rev-vdW-DF2": [1.88, 1.88, -3.6, -0.3, 2.0], "r²SCAN+rVV10": [2.06, 2.06, -5.5, -1.9, 0.7], "optB88-vdW": [1.81, 1.81, -2.9, 0.3, 2.5], "RPBE": [1.52, 1.52, 0.2, 2.9, 4.7], "log10_prefactor": 16.3}, {"step": "2 H* → H2*", "times": "1/2", "rev-vdW-DF2": [0.47, 0.48, 7.8, 8.9, 9.7], "r²SCAN+rVV10": [0.49, 0.49, 7.6, 8.8, 9.6], "optB88-vdW": [0.45, 0.48, 8.0, 9.1, 9.9], "RPBE": [0.43, 0.45, 8.3, 9.3, 10.0], "bonds_at_the_saddle": "H–H 1.18 Å", "log10_prefactor": 13.2}, {"step": "H2* → H2(g)", "times": "1/2", "rev-vdW-DF2": [0.52, 0.52, 9.4, 10.3, 10.9], "r²SCAN+rVV10": [0.71, 0.71, 7.3, 8.5, 9.4], "optB88-vdW": [0.41, 0.41, 10.5, 11.2, 11.6], "RPBE": [0.3, 0.3, 11.7, 12.1, 12.5], "log10_prefactor": 14.8}, {"step": "Rh* → Rh(s)", "reaction_energy_eV": {"rev-vdW-DF2": -1.04, "r²SCAN+rVV10": -1.07, "optB88-vdW": -0.93, "RPBE": -0.76}}]}]}, "competing_reactions": {"fastest_steps_of_each_reactant_and_ligand": {"Rh(Me-amd)(CO)2*": [{"step": "Rh(Me-amd)(CO)2* → Rh(CO)2* + Me-amd*", "values": "as above"}, {"step": "Rh(Me-amd)(CO)2* → Rh(Me-amd)(CO)* + CO*", "rev-vdW-DF2": [-0.73, 8.4, 9.3, 10.0], "r²SCAN+rVV10": [-0.8, 8.3, 9.3, 9.9], "optB88-vdW": [-0.68, 0.56, 8.0, 9.0, 9.7], "RPBE": [-0.7, 0.25, 11.3, 11.7, 12.0], "bonds_at_the_saddle": "Rh–C 2.89 Å", "log10_prefactor": 13.9}, {"step": "Rh(Me-amd)(CO)2* → Rh(CH3NC(CH3)NCH2)(CO)2* + H*", "rev-vdW-DF2": [-0.17, 6.2, 7.6, 8.6], "r²SCAN+rVV10": [-0.25, 0.92, 5.7, 7.2, 8.3], "optB88-vdW": [-0.05, 0.97, 5.3, 6.8, 7.9], "RPBE": [0.0, 0.77, 7.3, 8.5, 9.4], "bonds_at_the_saddle": "C–H 2.00 Å", "log10_prefactor": 15.3}, {"step": "Rh(Me-amd)(CO)2* → Rh(Me-amd)(CO)2(g)", "rev-vdW-DF2": [3.02, 3.02, -11.5, -6.0, -2.2], "r²SCAN+rVV10": [3.42, 3.42, -15.7, -9.5, -5.1], "optB88-vdW": [3.05, 3.05, -11.8, -6.2, -2.4], "RPBE": [1.01, 1.01, 10.0, 11.7, 12.9], "log10_prefactor": 20.6}], "AlH(CH3)2*": [{"step": "AlH(CH3)2* → Al(CH3)2* + H*", "rev-vdW-DF2": [0.02, 0.05, 12.3, 12.4, 12.4], "r²SCAN+rVV10": [-0.07, 0.05, 13.0, 13.1, 13.1], "optB88-vdW": [0.12, 0.12, 11.2, 11.4, 11.6], "RPBE": [0.13, 0.13, 11.1, 11.4, 11.6], "bonds_at_the_saddle": "Al–H 2.67 Å", "log10_prefactor": 12.8}, {"step": "AlH(CH3)2* → AlH(CH3)* + CH3*", "note": "Its top isn't a converged saddle, but is held where a learned potential's was.", "rev-vdW-DF2": [-0.19, 9.4, 9.8, 10.1], "r²SCAN+rVV10": [-0.35, 0.14, 10.4, 10.7, 10.9], "optB88-vdW": [-0.06, 0.29, 8.9, 9.4, 9.8], "RPBE": [-0.05, 0.38, 7.9, 8.6, 9.1], "log10_prefactor": 11.9}, {"step": "AlH(CH3)2* → AlH(CH3)2(g)", "rev-vdW-DF2": [2.43, 2.43, -8.3, -4.0, -1.0], "r²SCAN+rVV10": [2.72, 2.72, -11.4, -6.5, -3.1], "optB88-vdW": [2.36, 2.36, -7.6, -3.4, -0.5], "RPBE": [1.69, 1.69, -0.5, 2.5, 4.6], "log10_prefactor": 17.4}], "Me-amd*": [{"step": "Me-amd* → CH3NC(CH3)NCH2* + H*", "values": "as above"}], "CO*": [{"step": "CO* → CO(g)", "values": "as above"}, {"step": "CO* → C* + O*", "rev-vdW-DF2": [1.41, 2.69, -16.0, -11.1, -7.7], "r²SCAN+rVV10": [1.41, 2.88, -17.9, -12.7, -9.0], "optB88-vdW": [1.26, 2.67, -15.8, -10.9, -7.5], "RPBE": [1.98, 3.08, -20.1, -14.5, -10.6], "bonds_at_the_saddle": "C–O 1.78 Å", "log10_prefactor": 12.6}], "CH3*": [{"step": "CH3* → CH2* + H*", "rev-vdW-DF2": [0.26, 0.64, 7.1, 8.1, 8.9], "r²SCAN+rVV10": [0.29, 0.7, 6.5, 7.6, 8.4], "optB88-vdW": [0.32, 0.71, 6.4, 7.5, 8.4], "RPBE": [0.34, 0.7, 6.5, 7.7, 8.5], "bonds_at_the_saddle": "C–H 1.73 Å", "log10_prefactor": 13.8}, {"step": "CH3* → CH3(g)", "rev-vdW-DF2": [1.93, 1.93, -3.2, 0.2, 2.5], "r²SCAN+rVV10": [1.9, 1.9, -2.9, 0.4, 2.7], "optB88-vdW": [1.83, 1.83, -2.2, 1.0, 3.3], "RPBE": [1.36, 1.36, 2.9, 5.2, 6.8], "log10_prefactor": 17.1}]}, "the_precursor_alone": {"about": "One dose and purge of the precursor on the clean face at 400 °C, in rev-vdW-DF2's simulation.", "gases_given_off_less_taken_up_per_nm2": {"CO(g)": 85000, "Rh(Me-amd)(CO)2(g)": -43000, "CH3NC(CH3)NCH2(g)": 23000, "H2(g)": 22000, "HCN(g)": 20000, "CH3CHNCH3(g)": 19000, "C2H2(g)": 350}, "left_on_each_nm2": {"CN*": 2.1, "C2*": 1.7}, "one_of_its_routes": "Rh(Me-amd)(CO)2(g) → Rh(s) + CH3NC(CH3)NCH2(g) + 2 CO(g) + 1/2 H2(g)", "steps": [{"step": "Rh(Me-amd)(CO)2(g) → Rh(Me-amd)(CO)2*", "values": "as above"}, {"step": "Rh(Me-amd)(CO)2* → Rh(CO)2* + Me-amd*", "values": "as above"}, {"step": "Me-amd* → CH3NC(CH3)NCH2* + H*", "values": "as above"}, {"step": "CH3NC(CH3)NCH2* → CH3NC(CH3)NCH2(g)", "values": "as above"}, {"step": "Rh(CO)2* → Rh(CO)* + CO*", "values": "as above"}, {"step": "Rh(CO)* → Rh* + CO*", "values": "as above"}, {"step": "CO* → CO(g)", "times": "2", "values": "as above"}, {"step": "2 H* → H2*", "times": "1/2", "values": "as above"}, {"step": "H2* → H2(g)", "times": "1/2", "values": "as above"}, {"step": "Rh* → Rh(s)", "values": "as above"}]}, "by_thermodynamics": {"about": "Each reactant's most favourable overall reaction by itself or with the film, whatever its rate, among the calculated solids and this network's gases, by rev-vdW-DF2's free energy at 300 °C.", "Rh(Me-amd)(CO)2": {"reaction": "10/3 RhAl(s) + Rh(Me-amd)(CO)2(g) → 2/3 Al2O3(s) + 2 AlN(s) + 13/3 Rh(s) + 15/4 C(s) + 9/4 CH4(g)", "electronic energy, and free energy at 200, 300 and 400 °C with each gas at 1 bar, in eV": {"rev-vdW-DF2": [-8.71, -8.67, -8.63, -8.59], "r²SCAN+rVV10": [-9.31, -9.28, -9.24, -9.19], "optB88-vdW": [-9.51, -9.48, -9.44, -9.39], "RPBE": [-5.64, -5.6, -5.56, -5.52]}, "agreement": "The functionals agree on the sign at 300 °C, where they differ by up to 3.88 eV, or 47% of its mean size."}, "AlH(CH3)2": {"reaction": "4/9 RhAl(s) + AlH(CH3)2(g) → 2/9 Rh2Al5(s) + 1/12 Al4C3(s) + 7/4 CH4(g)", "electronic energy, and free energy at 200, 300 and 400 °C with each gas at 1 bar, in eV": {"rev-vdW-DF2": [-1.83, -1.83, -1.86, -1.87], "r²SCAN+rVV10": [-1.99, -1.99, -2.01, -2.03], "optB88-vdW": [-1.73, -1.73, -1.75, -1.77], "RPBE": [-1.73, -1.73, -1.75, -1.77]}, "agreement": "The functionals agree on the sign at 300 °C, where they differ by up to 0.26 eV, or 14% of its mean size."}}, "decomposition_in_the_gas": {"method": "Single points in Gaussian bases in our DFT code, on PBE0-D3(BJ) structures, for the single steps that a search with the learned potential OrbMol-v2 found likeliest. Saddles have transition-state theory's rates, and bonds that break without one a ceiling, from rejoining at every collision. The rates are for 10 Pa of the vapour in 100 Pa of N2, and are forward ones alone, so less is lost where the products rejoin. Surfaces, chains and routes of several steps aren't counted, and can be far faster. Against 5 measured rates of silanes' and aluminium alkyls' eliminations at high pressure, the rates were off by a mean factor of 18.1 in ωB97M-V, 19.8 in PBE0-D3(BJ) and 86.0 in r²SCAN-D4. As free-energy barriers, in ωB97M-V, 8 differences between them of over 0.2 eV (0.68 on average) were 29% off, and 100% had the right sign. So ωB97M-V missed our pass mark (tenfold, with differences under 50% off and 85% right in sign). No transition metal's rate was checked, nor the slowing at low pressure. These rates aren't in the simulation.", "Rh(Me-amd)(CO)2": {"fastest_at_400_°C": "Rh(Me-amd)(CO)2 → Rh(Me-amd)(CO) + CO", "log10 of a ceiling on the calculated channels' forward rate per second at 200, 300 and 400 °C": {"ωB97M-V": [-3.4, 0.4, 3.0], "PBE0-D3(BJ)": [-6.4, -2.1, 0.9], "r²SCAN-D4": [-8.4, -3.7, -0.4], "ωB97M(2)": [-6.0, -1.8, 1.2], "CCSD(T)": [-5.2, -1.1, 1.8]}}, "AlH(CH3)2": {"fastest_at_400_°C": "AlH(CH3)2 → AlH(CH3) + CH3", "log10 of a ceiling on the calculated channels' forward rate per second at 200, 300 and 400 °C": {"ωB97M-V": [-20.9, -14.0, -9.5], "PBE0-D3(BJ)": [-19.9, -12.5, -7.8], "r²SCAN-D4": [-18.8, -11.5, -6.9], "ωB97M(2)": [-21.1, -13.9, -9.3], "CCSD(T)": [-20.2, -13.2, -8.7]}, "notes_on_the_results": {"doubts": ["The splitting of Al2H2(CH3)4 or Al3H3(CH3)6 isn't counted as decomposition. In ωB97M-V, under 0.1% of the formula units in 10 Pa are single AlH(CH3)2 at 100 °C, and 99.9% at 400 °C. The total lacks their reactions with each other, and the oligomers' own channels."]}}}}, "simulated_growth": {"about": "Simulated every 25 °C. Growth is the metal's atoms a nm² in the last cycle, and counts from 0.15. It's unlimited, as in chemical vapour deposition, if it's over 30 or if a dose of the precursor by itself still deposits over a quarter as much after 200 to 1,900 s of it, on the shared steps, which lack any traps or routes that this cycle's add. That deposit may then still be changing, by tenfold or more. What one reactant deposits otherwise is named at about that share, and etching is a net loss of the metal. Such rates assume an endless supply of gas. Self-limited growth needn't be saturated, since the cycle may clear the residues that stop a reactant by itself. A window is where growth is self-limited, the metal's share of the deposit is within 9 at.% of the film's, the precursor doesn't go on depositing with its residues, and no foreign solid is named. One is named only if it's favoured at the end of every dose (in unlimited growth, of the precursor's), among the elements and the incomplete set of compounds, nearly all binary, that were calculated. The face also has to hold over one atom a nm² of each of its foreign elements, even if only in whole ligands, so a solid may be favoured within a window too. Of several, the one that gains most for each of its atoms is named, though another may be more stable. All four functionals put every checked deposition from a halide, a carbonyl or RuO4 too far uphill, by about half of its enthalpy's mean size, so a lack of growth, or etching, may be false even where they agree.", "doubt": "Any metal from the precursor by itself grows at this compound face's rates, though it would soon cover the face, so such growth may be false. As the precursor lands, a ligand already lets go of much of its hold on the metal, so its binding includes that, and its first barriers aren't those of the whole molecule. Whether a search finds such a form is partly chance, and can make similar precursors' binding differ by over 2 eV. The precursor's carbon has no sink in the model's main runs, so any that stays shuts the face, and limits the growth by assumption. A lack of deposition by the precursor alone, or a window's upper end, is therefore no sign that it's stable. In the other limit, if its carbon can also become graphite with no barrier, which may be too easy, the precursor alone first goes on depositing at 100 °C in rev-vdW-DF2. Only bare C atoms and chains become graphite, so any other fragments can jam the face, and delay that by over 100 K.", "rev-vdW-DF2": {"outcomes": {"50 °C": "no growth of RhAl", "75 °C": "unlimited growth, off the film's composition, with solid C favoured", "100 to 125 °C": "unlimited growth, off the film's composition, with solid Al2O3 favoured", "150 to 425 °C": "unlimited growth, off the film's composition, with solid C favoured", "450 °C": "unlimited growth, with solid C favoured; the co-reactant by itself, from the clean face, goes on depositing its own metal", "475 to 650 °C": "unlimited growth, off the film's composition, with solid C favoured; the co-reactant by itself, from the clean face, goes on depositing its own metal"}, "°C": [100, 150, 200, 250, 300, 350, 400], "Rh in a cycle": [1.5, 30, 550, 4700, 18000, 30000, 42000], "Al in a cycle": [0, 0, 0.16, 4.2, 40, 340, 2400], "Rh from the precursor alone, with no sink for its carbon": [0.78, 30, 560, 4800, 18000, 30000, 42000], "Rh from the precursor alone, if its residues can form solids, and its carbon graphite, with no barrier": [0.78, 31, 570, 4800, 18000, 30000, 52000], "atoms from AlH(CH3)2 alone, in one dose after a long exposure of the clean face": [0, 0, 0.11, 2.3, 34, 330, 2400], "C left in broken ligands by its first dose": [0.016, 0.83, 3.4, 4.8, 4.7, 4.8, 5.6], "at_50_°C_where_the_cycles_give_no_growth": {"left_on_each_nm2": {"Al(CH3)*": 7.9, "Rh(CO)2*": 3.5, "H*": 0.15}, "most_limiting_step": "Rh(CO)* → Rh* + CO*, in the dose and purge of AlH(CH3)2. Its barrier on the bare face is 0.42 eV. Made ten times faster both ways, it raises the growth a few cycles later from 0.011 to 0.028, the most of 6 tried that pile up no residue. Over the last 20 of 200 more cycles the mean growth is 0.028 with that haste, and 0.011 without. It makes a bare adatom, which real growth may not need."}}, "r²SCAN+rVV10": {"outcomes": {"50 to 75 °C": "no growth of RhAl", "100 to 200 °C": "unlimited growth, off the film's composition, with solid Al2O3 favoured", "225 to 475 °C": "unlimited growth, off the film's composition, with solid C favoured", "500 to 650 °C": "unlimited growth, off the film's composition, with solid C favoured; the co-reactant by itself, from the clean face, goes on depositing its own metal"}, "°C": [100, 150, 200, 250, 300, 350, 400], "Rh in a cycle": [0.85, 16, 360, 5000, 37000, 97000, 120000], "Al in a cycle": [0, 0, 0.0091, 0.34, 5.7, 43, 330], "Rh from the precursor alone, with no sink for its carbon": [0.4, 17, 360, 5000, 37000, 97000, 120000], "Rh from the precursor alone, if its residues can form solids, and its carbon graphite, with no barrier": [0.4, 17, 360, 5000, 37000, 97000, 120000], "atoms from AlH(CH3)2 alone, in one dose after a long exposure of the clean face": [0, 0, 0, 0.22, 3.3, 38, 320], "C left in broken ligands by its first dose": [0.013, 0.021, 0.12, 0.62, 2.2, 4.3, 4.6], "at_75_°C_where_the_cycles_give_no_growth": {"left_on_each_nm2": {"Al(CH3)*": 7.8, "Rh(CO)2*": 3.4, "H*": 1.1, "AlH(CH3)*": 0.14}, "most_limiting_step": "Rh(CO)* → Rh* + CO*, in the dose and purge of AlH(CH3)2. Its barrier on the bare face is 0.38 eV. Made ten times faster both ways, it raises the growth a few cycles later from 0.087 to 0.27, the most of 5 tried that pile up no residue. Over the last 20 of 200 more cycles the mean growth is 0.27 with that haste, and 0.087 without. It makes a bare adatom, which real growth may not need."}}, "optB88-vdW": {"outcomes": {"50 °C": "no growth of RhAl, with solid C favoured", "75 to 400 °C": "unlimited growth, off the film's composition, with solid C favoured", "425 °C": "unlimited growth, with solid C favoured; the co-reactant by itself, from the clean face, goes on depositing its own metal", "450 to 475 °C": "unlimited growth, off the film's composition, with solid C favoured; the co-reactant by itself, from the clean face, goes on depositing its own metal", "500 to 550 °C": "unlimited growth, off the film's composition, with solid C favoured; a dose converts or removes nearly all of the main solid within reach, so the amounts may depend on that assumed depth; the co-reactant by itself, from the clean face, goes on depositing its own metal", "575 to 650 °C": "unlimited growth, off the film's composition, with solid C favoured; the co-reactant by itself, from the clean face, goes on depositing its own metal"}, "°C": [100, 150, 200, 250, 300, 350, 400], "Rh in a cycle": [2.9, 22, 240, 1100, 6100, 12000, 11000], "Al in a cycle": [0, 0, 0.14, 3.6, 36, 300, 2200], "Rh from the precursor alone, with no sink for its carbon": [1.7, 24, 250, 1600, 6800, 13000, 11000], "Rh from the precursor alone, if its residues can form solids, and its carbon graphite, with no barrier": [1.7, 26, 250, 1800, 7000, 14000, 24000], "atoms from AlH(CH3)2 alone, in one dose after a long exposure of the clean face": [0, 0, 0.081, 1.8, 28, 240, 1400], "still_changing_in_the_last_cycle": "100 °C", "C left in broken ligands by its first dose": [0.2, 8.6, 13, 4.9, 4.9, 5.2, 7.5], "at_50_°C_where_the_cycles_give_no_growth": {"left_on_each_nm2": {"Al(CH3)*": 7.9, "Rh(CO)2*": 3.5}, "most_limiting_step": "Rh(CO)* → Rh* + CO*, in the dose and purge of Rh(Me-amd)(CO)2. Its barrier on the bare face is 0.46 eV. Made ten times faster both ways, it raises the growth a few cycles later from 0.035 to 0.1, the most of 6 tried that pile up no residue. Over the last 20 of 200 more cycles the mean growth is 0.1 with that haste, and 0.035 without. It makes a bare adatom, which real growth may not need."}}, "RPBE": {"outcomes": {"50 °C": "no growth of RhAl, with solid C favoured", "75 to 425 °C": "unlimited growth, off the film's composition, with solid C favoured", "450 to 650 °C": "the cycles deposit an excess of the co-reactant's metal, with solid C favoured; the co-reactant by itself, from the clean face, goes on depositing its own metal"}, "°C": [100, 150, 200, 250, 300, 350, 400], "Rh in a cycle": [2.6, 62, 600, 2700, 9000, 18000, 32000], "Al in a cycle": [0, 0, 0, 0, 0.09, 1.3, 9.8], "Rh from the precursor alone, with no sink for its carbon": [2.5, 62, 600, 2700, 9000, 18000, 33000], "Rh from the precursor alone, if its residues can form solids, and its carbon graphite, with no barrier": [2.5, 62, 600, 2700, 9000, 18000, 34000], "atoms from AlH(CH3)2 alone, in one dose after a long exposure of the clean face": [0, 0, 0, 0, 0.071, 0.94, 7.3], "C left in broken ligands by its first dose": [0, 0, 0, 0.0087, 0.13, 0.23, 0.38], "at_50_°C_where_the_cycles_give_no_growth": {"left_on_each_nm2": {"Al(CH3)*": 6.0, "CO*": 4.0, "Rh*": 0.11}, "most_limiting_step": "CO* → CO(g), in the dose and purge of Rh(Me-amd)(CO)2. Its barrier on the bare face is 1.52 eV. Made ten times faster both ways, it raises the growth a few cycles later from 0.1 to 0.32, the most of 7 tried that pile up no residue. Over the last 20 of 200 more cycles the mean growth is 0.32 with that haste, and 0.1 without."}}, "rev-vdW-DF2, if every adsorbate crowds every other": {"50 to 200 °C": "no growth of RhAl", "225 to 250 °C": "no growth of RhAl, with solid C favoured", "275 to 500 °C": "unlimited growth, off the film's composition, with solid C favoured", "525 °C": "unlimited growth, with solid C favoured", "550 to 650 °C": "unlimited growth, off the film's composition, with solid C favoured; the co-reactant by itself, from the clean face, goes on depositing its own metal"}}, "one_simulated_cycle": {"about": "Cycle 100 of rev-vdW-DF2's simulation at 75 °C, on each nm². Only the largest amounts are given.", "doses": [{"dose": "Rh(Me-amd)(CO)2", "gases_given_off_less_taken_up": {"CO(g)": 0.28, "Rh(Me-amd)(CO)2(g)": -0.16, "CH3NC(CH3)NCH2(g)": 0.15, "H2(g)": 0.042}, "left_after_its_purge": {"Al(CH3)*": 7.9, "Rh(CO)2*": 3.4, "H*": 0.18, "CN*": 0.095}, "change_in_solids": {"Rh(s)": 0.069}}, {"dose": "AlH(CH3)2", "gases_given_off_less_taken_up": {"H2(g)": 0.036, "CO(g)": 0.034}, "left_after_its_purge": {"Al(CH3)*": 7.9, "Rh(CO)2*": 3.3, "CO*": 0.17, "H*": 0.1, "CN*": 0.097}, "change_in_solids": {"Rh(s)": 0.088}}]}, "simulated_window_up_to_400_°C": {"rev-vdW-DF2": "none", "r²SCAN+rVV10": "none", "optB88-vdW": "none", "RPBE": "none", "agreement": "No functional has one.", "rev-vdW-DF2, if every adsorbate crowds every other": "none"}}